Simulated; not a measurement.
{"formula": "VNi7As2", "space_group": "I4/mmm", "property": "electric field gradients and quadrupole couplings", "method": {"name": "r²SCAN", "program": "our DFT code", "known_error": "In our tests on 74 crystals, none a known magnet or with a U, 83 quadrupole couplings lay typically 10% from the measured ones, but small ones can be far off, and in four salts with nearly degenerate d orbitals Fe's Mössbauer splittings were mostly 1.6 to 3 times too large."}, "notes": ["The gradients are for atoms at rest. Vzz is the tensor's principal value of largest size. A coupling is the size of eQVzz/h, for the isotope's tabulated quadrupole moment Q (Stone, IAEA, INDC(NDS)-0833, 2021). A site's number counts its element's sites in the structure's order.", "The gradients are those of the magnetic state, whose order, uneven filling of the orbitals or slight distortion can give a site a gradient or an asymmetry that the structure's symmetry forbids. Where it makes a site's atoms differ, the largest is given. An NQR line leaves out the hyperfine field of that order, which would split it.", "The remaining notes are on the crystal's structure and ground state.", "r²SCAN can give a metal moments that are too large, or that the real one lacks, and can choose the wrong order."], "caution": "Some of these results are doubtful; see the notes after them.", "values": {"sites": {"V": {"Vzz_1e21_V_per_m2": 1.36, "asymmetry": 0.0, "isotope": "51V", "quadrupole_coupling_size_MHz": 1.71, "highest_NQR_line_MHz": 0.367}, "Ni1": {"Vzz_1e21_V_per_m2": -1.46, "asymmetry": 0.0, "isotope": "61Ni", "quadrupole_coupling_size_MHz": 5.73, "highest_NQR_line_MHz": 2.87}, "Ni2": {"Vzz_1e21_V_per_m2": 1.52, "asymmetry": 0.0, "isotope": "61Ni", "quadrupole_coupling_size_MHz": 5.94, "highest_NQR_line_MHz": 2.97}, "Ni3": {"Vzz_1e21_V_per_m2": 1.14, "asymmetry": 0.6, "isotope": "61Ni", "quadrupole_coupling_size_MHz": 4.45, "highest_NQR_line_MHz": 2.36}, "As": {"Vzz_1e21_V_per_m2": 0.12, "asymmetry": 0.0, "Vzz_axis": "along c", "isotope": "75As", "quadrupole_coupling_size_MHz": 0.928, "highest_NQR_line_MHz": 0.464}}}, "structure": {"cell": {"a": 3.58, "c": 19.198}, "sites": [["V", "2a", 0, 0, 0], ["Ni", "2b", 0, 0, 0.5], ["Ni", "4d", 0, 0.5, 0.25], ["Ni", "8g", 0, 0.5, 0.0903], ["As", "4e", 0, 0, 0.3293]], "relaxed_in": "r²SCAN", "starting_structure": "a calculated one from the Alexandria database"}, "ground_state": {"method": "r²SCAN", "program": "our DFT code", "energy_above_hull_meV_per_atom": 49, "magnetic_order": "antiferromagnetic", "kind_of_order_is_decided_in_this_method": false}, "notes_on_the_results": {"notes": ["By Löwdin's projections, As's p orbital along the axis of Vzz holds 1.30 electrons, and the two across it 1.31 each on average. These counts move charge from anions to cations, so they compare only between sites with like neighbours, and to about 0.03 electron. In our tests an imbalance of under 0.2 electron followed the gradient poorly.", "The gradient at Ni1, Ni2 and Ni3 is less sure than the known error says. In our repeats of gradients over 0.3 × 10²¹ V/m² that passed our other checks, our DFT code's and VASP's sizes differed by over a quarter at 17 of 48 sites of Ni and 12 of 44 of Ir, against 4% of all others.", "At V, Ni1, Ni2 and Ni3, a coarser mesh of k-points may change the gradient by up to a quarter, or by 0.04 × 10²¹ V/m² where it is small.", "The remaining notes are on the crystal's structure and ground state.", "The magnetic order is undecided, since the lowest states are too close to rank with confidence."]}, "run_times": {"this_property": ["Our DFT code, r²SCAN single point with electric field gradients, 2 runs (20 atoms, spin-polarised): 1.9 min (784 k-points) and 2.1 min (392 k-points) on 16 vCPUs (AMD EPYC).", "Our DFT code, r²SCAN single point (20 atoms, 392 k-points, spin-polarised): 1.8 min on 16 vCPUs (AMD EPYC).", "Together these used 92 vCPU-minutes."]}}